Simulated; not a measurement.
{"formula": "HoNiSb", "space_group": "F-43m", "property": "relaxed structure and ground state", "method": {"name": "BEEF-vdW", "program": "VASP 6.6.1", "in_general": "The crystal is relaxed with density functional theory in VASP, a plane-wave PAW code, using BEEF-vdW, a nonlocal van der Waals functional that was trained on molecules, solids and surfaces, with spin. DFT starts from a learned potential's guess (PET-MAD or PET-OMat) where that lies near the starting structure, and from the starting structure too where the guess goes far. A few collinear magnetic orders are tried wherever a moment survives, and the relaxation keeps the starting symmetry unless such an order lowers it. All this is at 0 K, for perfectly ordered crystals, without zero-point energy, spin–orbit coupling or a Hubbard U. VASP gives the energies, forces and stresses, and our own optimiser moves the atoms and the cell, with the stress corrected for the finite cutoff.", "caveats": ["Holding 4f in the core can leave false steps in formation energy against La and Lu, which keep it in the valence. We haven't measured them in BEEF-vdW. A frozen 4f shell overstates the lanthanides' contraction. In our r²SCAN tests against measured cells, insulators' volumes were typically 2% too large with Pr or Nd and 1 to 2% too small with Dy to Tm, against 0.5% too large with Y, La or Lu.", "Our PAW files hold the 4f electrons of Ho in the core, as those of a trivalent ion, so its 4f moments and levels are left out unless a method treats that shell by name."]}, "notes": ["Ho is calculated as trivalent, with its 4f electrons held in the core, so their moment and levels are left out.", "Holding 4f in the core can leave false steps in formation energy against La and Lu, which keep it in the valence. We haven't measured them in BEEF-vdW. A frozen 4f shell overstates the lanthanides' contraction. In our r²SCAN tests against measured cells, insulators' volumes were typically 2% too large with Pr or Nd and 1 to 2% too small with Dy to Tm, against 0.5% too large with Y, La or Lu."], "structure": {"cell": {"a": 6.363}, "sites": [["Ho", "4a", 0, 0, 0], ["Ni", "4c", 0.25, 0.25, 0.25], ["Sb", "4b", 0.5, 0.5, 0.5]], "relaxed_in": "BEEF-vdW", "starting_structure": "a measured one from the Crystallography Open Database", "before_relaxation": {"space_group": "F-43m", "cell": {"a": 6.29}, "sites": [["Ho", "4a", 0, 0, 0], ["Ni", "4c", 0.25, 0.25, 0.25], ["Sb", "4b", 0.5, 0.5, 0.5]]}}, "values": {"volume_Å3_per_atom": 21.47, "density_g_per_cm3": 8.9, "formation_energy_eV_per_atom": -0.872, "band_gap_eV": 0.28, "least_direct_gap_eV": 1.12, "magnetic_order_without_4f_moments": "none"}, "measured": ["Measured at an unlisted temperature: a = 6.290 Å (Proc. Rare Earth Res. Conf., 11th 2, 642, 1974; COD 1537832). The relaxed volume is 3.5% larger."], "notes_on_the_results": {"notes": ["Relaxed HoNiSb: space group F-43m, 3 atoms in the primitive cell, 21.47 Å³ per atom, 8.90 g/cm³", "Neighbours: Ho has 4 Ni at 2.76 Å and 6 Sb at 3.18 Å. Ni has 4 Sb at 2.76 Å and 4 Ho at 2.76 Å. Sb has 4 Ni at 2.76 Å and 6 Ho at 3.18 Å.", "Formation energy: −0.872 eV per atom, from hcp Ho (space group P6_3/mmc), ferromagnetic fcc Ni (space group Fm-3m) and rhombohedral Sb (space group R-3m).", "Magnetism: no moments survive from a start with parallel spins. Ho's 4f moment is left out, since its 4f electrons are held in the core.", "Band gap (BEEF-vdW): 0.28 eV, indirect, from Γ to X. The least direct gap is 1.12 eV, at a point near k = (0.13, 0.04, 0.01). Here k is in the reciprocal axes of the conventional cell."]}, "run_times": {"this_calculation": ["The learned potential PET-OMat, first guess at the structure, which DFT may not use (3 atoms): 7 s on 4 vCPUs (Intel Xeon).", "VASP, BEEF-vdW single point, 3 runs (3 atoms): from 19 s (4×4×4 k-mesh, spin-polarised, light settings) to 28 s (8×8×8 k-mesh) on 16 vCPUs, summing to 72 s.", "The learned potential PET-OMat, finite-difference Hessian to precondition DFT's relaxation (3 atoms): 8 s on 4 vCPUs (AMD EPYC).", "VASP, BEEF-vdW relaxation (3 atoms, 5×5×5 k-mesh, 3 steps): 34 s on 16 vCPUs (Intel Xeon).", "VASP, BEEF-vdW single point with band energies (3 atoms, 7×7×7 k-mesh, bands at 100 k-points): 46 s on 16 vCPUs (Intel Xeon).", "Together these used 42 vCPU-minutes."]}}